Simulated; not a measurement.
{"formula": "YScO3", "space_group": "Ibca", "property": "lattice thermal conductivity", "of": {"temperature_K": 300}, "method": {"name": "the phonons' Boltzmann equation with three-phonon, four-phonon and isotope scattering, and wave-like tunnelling between branches, on forces from r²SCAN", "program": "The DFT code, phono3py 4.13 and FourPhonon 1.3, with our own scripts for the force constants", "known_error": "In our test of r²SCAN near 300 K on 44 crystals that are bonded in three dimensions, it lay typically 13% above single crystals' measured values and 50% above polycrystals', and one in ten was off by a factor of 2."}, "notes": ["The conductivity is the ordered model's. Scattering by disorder is left out, so the disordered alloy's may be several times lower, above all where it mixes unlike masses.", "The conductivity is a mean over directions, for the perfect lattice as it is at 0 K, whether or not that survives to this temperature.", "The force constants were fitted to the forces in 36 randomly displaced supercells, with Born charges found by perturbation theory with r²SCAN.", "The strongest bonds set the cubic forces' share, which says little of a loosely held atom.", "The carriers' medians are weighted by the heat that each mode carries, and that of the free path needn't be the product of the other two. These medians follow whichever modes still carry the heat, so more scattering can raise them.", "Branches are counted from the lowest at each wavevector.", "The phonons' mesh has 250 wavevectors, and a listed mode's share of the heat is that of all its equivalent wavevectors together. The modes nearest Γ also stand for the longer waves that the mesh misses, so their shares, and those of the lowest frequencies, depend on the mesh.", "Tunnelling between branches is in the conductivity, and is left out of the shares of the heat and of the medians. Tunnelling isn't calculated again for any figure in grains, with one isotope or without four-phonon scattering.", "The grains' walls are taken to scatter every phonon.", "Wavevectors q are in the reciprocal axes of the conventional cell.", "The remaining notes are on the crystal's structure and ground state.", "The gap in r²SCAN is typically 20 to 30% too narrow, by our tests."], "caution": "The crystal's structure or ground state is in some doubt; see the notes after the results.", "values": {"conductivity_W_per_m_K": 7.4, "conductivity_by_axis_W_per_m_K": {"a": 7.7, "b": 7.7, "c": 6.9}, "isotopically_pure_conductivity_W_per_m_K": 7.4, "conductivity_in_100_nm_grains_W_per_m_K": 4.7, "lattice_thermal_diffusivity_mm2_per_s": 3.0, "isochoric_heat_capacity_MJ_per_m3_K": 2.44, "heat_carriers": {"median_free_path_nm": 57, "median_speed_km_per_s": 3.7, "median_lifetime_ps": 13, "percent_of_heat_capacity_that_carries_half_the_heat": 0.55}, "frequency_below_which_heat_is_carried_cm-1": {"50%": 68, "90%": 158}, "percent_of_heat_by_frequency_cm-1": {"0 to 50": 34, "50 to 75": 23, "75 to 100": 17, "100 to 125": 11, "125 to 150": 4, "150 to 175": 3, "175 to 200": 2, "200 to 225": 2, "over 225": 5}, "percent_of_heat_by_branch": {"1": 28, "2": 25, "3": 24, "4": 3, "5": 2, "6": 1, "7 to 120": 17}, "modes_that_carry_the_most_heat": [{"branch": 1, "at": "q = (1/5, 0, 1/5)", "equivalent_wavevectors": 4, "frequency_cm-1": 35, "speed_km_per_s": 3.8, "lifetime_ps": 79, "percent_of_heat": 3.2}, {"branch": 3, "at": "q = (0, 0, 1/5)", "equivalent_wavevectors": 2, "frequency_cm-1": 48, "speed_km_per_s": 7.4, "lifetime_ps": 31, "percent_of_heat": 2.9}, {"branch": 3, "at": "q = (0, 1/5, 0)", "equivalent_wavevectors": 2, "frequency_cm-1": 48, "speed_km_per_s": 7.3, "lifetime_ps": 30, "percent_of_heat": 2.8}, {"branch": 2, "at": "q = (1/5, 1/5, 1/5)", "equivalent_wavevectors": 8, "frequency_cm-1": 44, "speed_km_per_s": 3.8, "lifetime_ps": 36, "percent_of_heat": 2.7}, {"branch": 3, "at": "q = (1/5, 0, 0)", "equivalent_wavevectors": 2, "frequency_cm-1": 47, "speed_km_per_s": 7.2, "lifetime_ps": 30, "percent_of_heat": 2.7}, {"branch": 3, "at": "q = (1/5, 1/5, 1/5)", "equivalent_wavevectors": 8, "frequency_cm-1": 85, "speed_km_per_s": 7.0, "lifetime_ps": 8.5, "percent_of_heat": 2.2}, {"branch": 3, "at": "q = (0, 1/5, 1/5)", "equivalent_wavevectors": 4, "frequency_cm-1": 69, "speed_km_per_s": 7.1, "lifetime_ps": 14, "percent_of_heat": 2.1}, {"branch": 3, "at": "q = (1/5, 1/5, 0)", "equivalent_wavevectors": 4, "frequency_cm-1": 70, "speed_km_per_s": 7.3, "lifetime_ps": 13, "percent_of_heat": 2.0}], "heat_capacity_weighted_anharmonic_linewidth_percent_of_frequency": 1.9, "cubic_forces_at_classical_thermal_displacements_percent_of_harmonic": 14, "four_phonon_percent_of_heat_carrying_phonons_scattering": 2, "tunnelling_percent_of_conductivity": 10}, "measured": ["Measured on YScO3 (cubic sesquioxide, Ia-3): thermal conductivity 4.1 W/(m K) (single crystal, undoped)."], "structure": {"cell": {"a": 10.187, "b": 10.213, "c": 10.293}, "sites": [["Y", "8d", 0.25, 0.0322, 0], ["Y", "8e", 0, 0.25, 0.0361], ["Sc", "8b", 0.25, 0.25, 0.25], ["Sc", "8c", 0.4626, 0, 0.25], ["O", "16f", 0.1098, 0.1505, 0.8744], ["O", "16f", 0.1163, 0.1082, 0.1616], ["O", "16f", 0.1577, 0.1224, 0.6182]], "relaxed_in": "r²SCAN", "starting_structure": "an ordered model of a disordered alloy, made by putting other elements into a structure from the Materials Project or the Crystallography Open Database and relaxing it with the learned potential PET-OMat"}, "ground_state": {"method": "r²SCAN", "program": "dft", "energy_above_hull_meV_per_atom": 38, "magnetic_order": "none"}, "notes_on_the_results": {"notes": ["The conductivity would be 2% higher without four-phonon scattering, and unchanged in the relaxation-time approximation.", "Our own correction for the longest sound waves, which phono3py's mesh samples poorly, gives 14% of the conductivity.", "A separate calculation of its harmonic spectrum, by frozen waves, found no imaginary mode at its own wavevectors.", "The remaining notes are on the crystal's structure and ground state.", "Another structure of this formula, one from the Materials Project in space group Pnma, lies 23 meV per atom below the crystal."]}, "run_times": {"this_property": ["Drawing of randomly displaced supercells: 3 s on 4 vCPUs (AMD EPYC).", "r²SCAN single point, 40 runs: from 13 s (120 atoms, 2 k-points) to 53 s (200 atoms, 4 k-points) on 16 vCPUs, summing to 19 min.", "r²SCAN DFPT permittivity and Born charges with their ground state (40 atoms, 3×3×3 k-mesh, 3×3×3 k-mesh for the density and further k-points of its own for the field's response): 41 s on 16 vCPUs (AMD EPYC).", "phono3py and FourPhonon, phonon Boltzmann transport with three-phonon scattering and randomly sampled four-phonon processes, after a fit of force constants to given forces (40 atoms, 250 three-phonon q-points): 19 min on 16 vCPUs (AMD EPYC).", "Together these used 10 vCPU-hours."]}}